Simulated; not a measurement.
{"film": "amorphous In–Zn oxide (In:Zn = 1:2)", "defect": "one added H", "series": "Added H atoms in amorphous In–Zn oxide (In:Zn = 1:2), from site to site", "method": "Plane-wave PAW DFT in our DFT code, at the one k-point (¼, ¼, ¼) and at the film's own fixed lattice. r²SCAN found the structures, with the middle of a smooth cutoff at 330 eV in the searches and then at 540 eV. HSE06, DD-PBE0 and HISS are single points at those structures, at 510 eV. DD-PBE0 has 1/ε∞ = 0.249 of exact exchange, by the film's calculated ε∞, and HISS is a double range-separated hybrid. An even number of electrons was relaxed without spin, and then tested for a lower magnetic state in r²SCAN, but in the hybrids only at saddles with a narrow gap. \"HSE06, relaxed\" is no single point, but has each structure converged again in HSE06. At each charge DFT relaxed starting structures about the site, and for a full shell that stayed there a learned potential proposed more. The lowest form at the site was taken, which needn't be the lowest in the cell. Where hops were searched, it then settled, step by step, into any lower minimum that it reaches with its electrons kept, either over less than 0.2 eV or, if that minimum is no hop away, by a way no higher than its lowest hop. Values are for the settled form unless they say otherwise. H was searched throughout one sphere, of radius 3.5 Å about an O, so its forms lie at different places. At +1 it's a hydroxyl. At −1 it was searched as H⁻ on metal, and separately as a hydroxyl beside two electrons that metals trap within 4.2 Å of the H, and a level takes the lower of those in each method unless it says otherwise. That second search mostly began by drawing two metals together as the O between them made way. It had no learned potential, hops or settling, so how fast its form arises is unknown, and charge 0 wasn't started from it. A hop moves an O or H by over 1.5 Å to another site, or changes what an H is bonded to. It keeps any trapped electrons at every minimum and saddle on its way, and in r²SCAN has a barrier back of at least 0.15 eV. Its barrier is r²SCAN's highest saddle over the start, with no zero-point energy or correction for images. Where it has several, those within 0.1 eV of that one were tested too, and some lower ones, as where its prefactor is large. Its rate adds the waiting time over any of them that lengthens the wait by a quarter or more in some method. An untested one may still be the slowest. A rate is along that one way, and counts no time in any minimum but the start. A hop's end may fall further. A single hop may be undone, so these aren't the activation energies of diffusion. Climbing-image nudged elastic bands (NEBs) ran towards the likeliest neighbouring minima. A saddle was sought at each hump, and any that converged was relaxed down both sides, until saddles, or NEBs with no hump, joined the two ends, or a few rounds had run. The lowest hops found are given, with each sort of end in turn. Rates are from harmonic transition-state theory with quantum modes and no thermal expansion, times Skodje and Truhlar's tunnelling factor for a parabolic barrier. A prefactor is one saddle's rate divided by exp(−barrier/kT), so it includes the zero-point energy, which the barrier leaves out. Every method's rate has r²SCAN's prefactor, in which any other mode within 15 cm⁻¹ of zero counts as 15. The modes are the whole cell's, at the lower cutoff. Structures and charges are r²SCAN's. In, Ga and Zn count as bonded to O within 2.65, 2.35 and 2.5 Å, and to H within 2.45, 2.2 and 2.25. A bond to O is broken or made if it passes that by 0.15 Å on both sides. Coordinates are in Å from the O, the vacant site, the H or the middle of two H.", "film's_making": "The film is modelled by 7 cubic, periodic and stoichiometric cells of 156 atoms, with no surface and no hydrogen of their own. A learned potential cooled each from a melt, at 10 K/ps from 1,900 to 700 K, at no pressure. 1 more of this film's cells was dropped for beginning to crystallise. r²SCAN relaxed the cells to zero pressure, though a cube keeps a shear stress of about 1 GPa, and aged them: it put a vacancy (neutral, and +2) or a proton at each O, or a hydride beside each metal atom, relaxed, undid that and relaxed again, and kept any form that was over 0.04 eV lower with no O–O or metal–metal bond. A wider search can still find lower ones. A sputtered or ALD film isn't made so, and its structure may differ.", "known_errors": "At 34 sites r²SCAN's search was repeated with twice the effort and another seed. Of their 50 lowest barriers, 37 stayed within 0.05 eV. The rest moved by a median of 24%, and three several-fold, mostly as the defect began in another form. At the full cutoff and with opposite finite differences, 12 hops' r²SCAN prefactors moved by 0.08 of a decade (root mean square; 20%), but the harmonic approximation itself wasn't tested. Converged again in cells eight times as large, in r²SCAN at the lower cutoff, 61 barriers moved by 0.10 eV (root mean square; 12% of their mean), and most where the defect rearranges the film widely. Nine more had saddles whose filled level lay over r²SCAN's conduction edge or within 0.3 eV of it, and at least four of those ionised. Even with their electrons kept at the defect, the nine fell by 25% on average (17% in HSE06 at those structures), and two by over 75%. At the same structures, 31 r²SCAN barriers differed in VASP by 0.05 eV (root mean square; 6%). Against the RPA at the same structures, 36 barriers of defects with H were on average 12% lower in r²SCAN, and 7 to 8% in HSE06 and DD-PBE0, while HISS's scattered by 12%. For 24 of bare vacancies, the root mean square difference was 5% in HSE06 and DD-PBE0, 10% in r²SCAN and 14% in HISS. ", "lab_check": "We found no measurement of single hops in a film, or of H⁻'s, so only H⁺'s long-range diffusion was tested. For H⁺ in crystalline In₂O₃, HSE06's diffusivity at 450 °C was 6 times the measured one, within our bar of 30 times, but its activation energy was 44% (0.21 eV) too high, which misses our bar of 25%. In amorphous InGaZnO₄, HSE06's diffusivity (a geometric mean of eight cells) was off from four measured ones by a factor of 12 (from the logarithms' root mean square), within the bar of 30, being about 12 times too low at 100 °C and 19 times too high at 400. Its activation energy was 54% (0.44 eV) over the slope through those four, which misses the bar of 25%, and the other methods' were 46 to 68% over. The search was widened after the first comparison, in which HSE06 had a factor of 14 and 61%. The four are from one study, by way of a later paper's figure, of films rich in H whose ratio we took to be 1:1:1, and don't lie on one line: deuterium's slope up to 200 °C is 0.89 eV, and H's from 300 °C is 1.29. In crystalline ZnO, where we set no bar as measured slopes disagree, HSE06's diffusivity at 300 °C was about 85 times two measured ones, which traps may lower. Models of films' anneals and transistors' drift that were built on like calculations have missed their tests against measurements.", "cell": {"atoms": "In24 Zn48 O84", "side_Å": 12.48, "film's_density_g/cm³": 6.17}, "site": "cell 4, site 102, an O that was chosen at random, apart from its cell's others", "charges": [{"charge": "+1", "start": {"hydrogen_is": "a hydroxyl", "hydrogen": [{"nearest_O_Å": 0.971, "next_O_Å": 2.17, "between_those_O_Å": 2.95, "nearest_O's_metals": "Zn at 2.05 Å (4 O), Zn at 2.12 Å (4 O), In at 2.25 Å (6 O)", "Bader_charge_e": 0.57}]}, "search": "19 relaxations at neighbouring places, 33 NEBs and 33 saddles", "hops": [{"hop": "the proton moves to another O", "saddles_on_the_way": 2, "at_the_highest": "H turns on its O", "H_moves_Å": [2.83], "film's_change": {"furthest_move": "O by 0.67 Å", "move_over_0.5_Å": "2 O", "bonds_broken": "1 In–O", "bonds_made": "1 In–O"}, "saddle": {"its_unstable_mode_moves_most": "H", "hydrogen": [{"nearest_O_Å": 0.958, "next_O_Å": 2.47, "between_those_O_Å": 3.13, "nearest_O's_metals": "Zn at 2.00 Å (4 O), In at 2.15 Å (6 O)", "Bader_charge_e": 0.5}], "atoms_within_3.5_Å_of_the_moving_H_xyz": "H 0.00 0.00 0.00; O -0.15 -0.76 0.57; Zn 0.81 1.54 -0.94; O 0.69 2.25 0.76; Zn 1.55 -1.18 1.55; In -2.19 -0.63 1.24; O -0.83 1.53 -2.04; O 1.93 0.47 -2.06; Zn -1.02 -0.15 -3.12; O -1.79 1.05 2.59; O 1.66 0.25 2.86; O 2.81 -1.77 0.28; O -0.08 -1.86 -2.81; Zn 3.32 -0.08 -0.79; O -3.40 0.25 -0.24; Zn -2.66 1.78 -1.24; O -2.56 -2.36 -0.01", "imaginary_wavenumber_cm⁻¹": 602}, "end": {"hydrogen_is": "a hydroxyl", "hydrogen": [{"nearest_O_Å": 0.988, "next_O_Å": 1.75, "between_those_O_Å": 2.61, "nearest_O's_metals": "Zn at 2.10 Å (5 O), In at 2.12 Å (5 O), Zn at 2.25 Å (4 O)", "Bader_charge_e": 0.59}]}, "end_over_the_start_eV": {"r²SCAN": 0.24, "HSE06": 0.23, "DD-PBE0": 0.23, "HISS": 0.24, "HSE06, relaxed": 0.24}, "barrier_eV": {"r²SCAN": 1.01, "HSE06": 1.09, "DD-PBE0": 1.1, "HISS": 1.19, "HSE06, relaxed": 1.1}, "barrier's_range_across_methods": {"eV": 0.18, "percent_of_their_mean": 16}, "zero-point_change_eV": -0.05, "rates": {"100 °C": {"prefactor_THz": 77.0, "log10_of_the_rate_per_second": {"r²SCAN": 0.2, "HSE06": -0.9, "DD-PBE0": -0.9, "HISS": -2.2, "HSE06, relaxed": -0.9}, "range_in_decades": 2.4, "H's_rate_over_D's": 1.7}, "250 °C": {"prefactor_THz": 59.0, "log10_of_the_rate_per_second": {"r²SCAN": 4.0, "HSE06": 3.2, "DD-PBE0": 3.2, "HISS": 2.3, "HSE06, relaxed": 3.2}, "range_in_decades": 1.7, "H's_rate_over_D's": 1.5}, "400 °C": {"prefactor_THz": 54.0, "log10_of_the_rate_per_second": {"r²SCAN": 6.2, "HSE06": 5.5, "DD-PBE0": 5.5, "HISS": 4.8, "HSE06, relaxed": 5.5}, "range_in_decades": 1.4, "H's_rate_over_D's": 1.5}}}, {"hop": "the proton moves to another O", "saddles_on_the_way": 1, "H_moves_Å": [2.7], "film's_change": {"furthest_move": "Zn by 1.04 Å", "move_over_0.5_Å": "1 Zn and 2 O", "bonds_broken": "1 In–O and 1 Zn–O", "bonds_made": "1 In–O and 1 Zn–O"}, "saddle": {"its_unstable_mode_moves_most": "H", "hydrogen": [{"nearest_O_Å": 1.23, "next_O_Å": 1.25, "between_those_O_Å": 2.4, "nearest_O's_metals": "Zn at 1.93 Å (4 O), Zn at 2.10 Å (4 O), In at 2.22 Å (5 O)", "Bader_charge_e": 0.6}], "atoms_within_3.5_Å_of_the_moving_H_xyz": "H 0.00 0.00 0.00; O 1.15 -0.44 0.09; O -0.95 0.68 0.43; Zn 0.52 0.06 1.86; Zn -0.44 2.32 -0.56; O -0.98 -2.38 0.24; Zn 2.29 1.13 -0.70; O 0.88 1.66 -1.94; In 1.01 -2.57 -0.51; Zn 0.90 -0.16 -2.70; O -1.09 -0.68 -2.71; In -2.95 0.62 1.22; In -2.28 -1.86 -1.47; Zn -1.50 -2.05 2.13; O 0.46 -1.68 2.82; O 1.41 -2.01 -2.44; O 0.66 1.50 3.06", "imaginary_wavenumber_cm⁻¹": 1186}, "end": {"hydrogen_is": "a hydroxyl", "hydrogen": [{"nearest_O_Å": 0.97, "next_O_Å": 2.1, "between_those_O_Å": 2.71, "nearest_O's_metals": "Zn at 1.96 Å (4 O), In at 2.29 Å (5 O), In at 2.35 Å (6 O)", "Bader_charge_e": 0.56}]}, "end_over_the_start_eV": {"r²SCAN": 0.33, "HSE06": 0.39, "DD-PBE0": 0.39, "HISS": 0.5, "HSE06, relaxed": 0.38}, "barrier_eV": {"r²SCAN": 1.11, "HSE06": 1.17, "DD-PBE0": 1.18, "HISS": 1.35, "HSE06, relaxed": 1.18}, "barrier's_range_across_methods": {"eV": 0.24, "percent_of_their_mean": 20}, "zero-point_change_eV": -0.15, "rates": {"100 °C": {"prefactor_THz": 12000.0, "log10_of_the_rate_per_second": {"r²SCAN": 1.1, "HSE06": 0.3, "DD-PBE0": 0.2, "HISS": -2.1, "HSE06, relaxed": 0.2}, "range_in_decades": 3.3, "H's_rate_over_D's": 6.7}, "250 °C": {"prefactor_THz": 2200.0, "log10_of_the_rate_per_second": {"r²SCAN": 4.7, "HSE06": 4.1, "DD-PBE0": 4.0, "HISS": 2.4, "HSE06, relaxed": 4.0}, "range_in_decades": 2.3, "H's_rate_over_D's": 3.5}, "400 °C": {"prefactor_THz": 1000.0, "log10_of_the_rate_per_second": {"r²SCAN": 6.7, "HSE06": 6.2, "DD-PBE0": 6.2, "HISS": 4.9, "HSE06, relaxed": 6.2}, "range_in_decades": 1.8, "H's_rate_over_D's": 2.6}}, "notes": ["Its prefactor is unusually large, as the modes are much softer at the saddle. The harmonic rate may be too high."]}, {"hop": "the proton moves to another O", "saddles_on_the_way": 2, "at_the_highest": "a rearrangement on the way", "H_moves_Å": [3.1], "film's_change": {"furthest_move": "Zn by 0.89 Å", "move_over_0.5_Å": "2 Zn and 2 O", "bonds_broken": "1 In–O and 3 Zn–O", "bonds_made": "1 In–O and 2 Zn–O"}, "saddle": {"its_unstable_mode_moves_most": "Zn", "hydrogen": [{"nearest_O_Å": 0.992, "next_O_Å": 1.71, "between_those_O_Å": 2.64, "nearest_O's_metals": "Zn at 2.06 Å (5 O), Zn at 2.09 Å (3 O), Zn at 2.13 Å (4 O), Zn at 2.39 Å (4 O)", "Bader_charge_e": 0.59}], "atoms_within_3.5_Å_of_the_moving_H_xyz": "H 0.00 0.00 0.00; O 0.21 0.21 0.95; O -1.01 -0.31 -1.34; Zn -1.84 -0.16 1.15; Zn 0.23 2.28 -0.24; In 0.93 -0.55 -2.18; O 1.62 1.43 -1.19; Zn 0.66 -1.57 1.88; Zn 2.17 0.74 1.58; O -2.46 -1.88 0.73; In -1.88 -2.30 -1.41; O -2.52 1.55 1.45; O -1.33 2.78 -1.19; O 0.34 -2.68 -1.99; O 2.45 -2.10 1.31", "imaginary_wavenumber_cm⁻¹": 70}, "end": {"hydrogen_is": "a hydroxyl", "hydrogen": [{"nearest_O_Å": 1.021, "next_O_Å": 1.54, "between_those_O_Å": 2.54, "nearest_O's_metals": "Zn at 1.97 Å (4 O), Zn at 2.09 Å (4 O), Zn at 2.12 Å (4 O)", "Bader_charge_e": 0.61}]}, "end_over_the_start_eV": {"r²SCAN": 0.84, "HSE06": 0.89, "DD-PBE0": 0.89, "HISS": 1.03, "HSE06, relaxed": 0.87}, "barrier_eV": {"r²SCAN": 1.2, "HSE06": 1.25, "DD-PBE0": 1.25, "HISS": 1.41, "HSE06, relaxed": 1.26}, "barrier's_range_across_methods": {"eV": 0.21, "percent_of_their_mean": 17}, "zero-point_change_eV": -0.05, "rates": {"100 °C": {"prefactor_THz": 86.0, "log10_of_the_rate_per_second": {"r²SCAN": -2.2, "HSE06": -3.0, "DD-PBE0": -3.0, "HISS": -5.1, "HSE06, relaxed": -3.1}, "range_in_decades": 2.9, "H's_rate_over_D's": 1.1}, "250 °C": {"prefactor_THz": 68.0, "log10_of_the_rate_per_second": {"r²SCAN": 2.3, "HSE06": 1.8, "DD-PBE0": 1.8, "HISS": 0.2, "HSE06, relaxed": 1.7}, "range_in_decades": 2.1, "H's_rate_over_D's": 1.1}, "400 °C": {"prefactor_THz": 60.0, "log10_of_the_rate_per_second": {"r²SCAN": 4.8, "HSE06": 4.4, "DD-PBE0": 4.4, "HISS": 3.2, "HSE06, relaxed": 4.3}, "range_in_decades": 1.6, "H's_rate_over_D's": 1.1}}}]}, {"charge": "−1", "start": {"hydrogen_is": "H on metal", "hydrogen": [{"nearest_O_Å": 2.368, "its_metals": "Zn at 1.60 Å (3 O), In at 1.82 Å (5 O)", "Bader_charge_e": -0.44}]}, "search": "22 relaxations at neighbouring places, 14 NEBs and 24 saddles", "ionising": "It can give electrons to the conduction band, as it becomes a hydroxyl. In r²SCAN the lowest such way found has its top 0.53 eV over the start. That is only an upper bound, and has no rate, since the band lies well over its true edge at this k-point. That way is lower than any hop that was found at this charge, so in r²SCAN it would probably ionise first.", "hops": [{"hop": "H moves among the metals", "saddles_on_the_way": 1, "H_moves_Å": [2.49], "film's_change": {"furthest_move": "O by 1.21 Å", "move_over_0.5_Å": "4 O", "bonds_broken": "1 In–O and 2 Zn–O", "bonds_made": "1 In–O and 1 Zn–O"}, "saddle": {"its_unstable_mode_moves_most": "O", "hydrogen": [{"nearest_O_Å": 2.33, "its_metals": "Zn at 1.55 Å (3 O), Zn at 1.91 Å (3 O)", "Bader_charge_e": -0.35}], "moving_O's_metals": "Zn at 1.84 Å (4 O), In at 2.09 Å (6 O), In at 2.12 Å (6 O), Zn at 2.42 Å (3 O)", "atoms_within_3.5_Å_of_the_moving_O_xyz": "O 0.00 0.00 0.00; Zn -0.10 -1.73 0.62; In 0.60 1.74 1.00; In -0.74 0.53 -1.91; Zn -2.11 0.34 1.12; H -2.44 -0.46 -0.16; O 0.01 2.41 -0.98; Zn 2.52 0.17 -1.00; O 2.47 -1.50 -0.16; O 1.43 0.47 -2.62; O -1.31 1.72 2.14; O -1.62 -1.51 -2.24; O 1.58 0.75 2.68; O 2.71 1.82 0.24; O -1.92 -2.65 0.74; O 0.32 -2.24 2.50; O 0.30 -3.39 -0.43", "imaginary_wavenumber_cm⁻¹": 109}, "end": {"hydrogen_is": "H on metal", "hydrogen": [{"nearest_O_Å": 2.33, "its_metals": "Zn at 1.54 Å (3 O), Zn at 2.11 Å (4 O), In at 2.25 Å (6 O)", "Bader_charge_e": -0.39}]}, "end_over_the_start_eV": {"r²SCAN": 0.44, "HSE06": 0.38, "DD-PBE0": 0.38, "HISS": 0.28, "HSE06, relaxed": 0.4}, "barrier_eV": {"r²SCAN": 0.65, "HSE06": 0.61, "DD-PBE0": 0.61, "HISS": 0.55, "HSE06, relaxed": 0.62}, "barrier's_range_across_methods": {"eV": 0.1, "percent_of_their_mean": 16}, "zero-point_change_eV": 0.04, "rates": {"100 °C": {"prefactor_THz": 0.32, "log10_of_the_rate_per_second": {"HSE06": 3.3, "DD-PBE0": 3.3, "HISS": 4.0, "HSE06, relaxed": 3.1}, "range_in_decades": 0.9, "H's_rate_over_D's": 1.0}, "250 °C": {"prefactor_THz": 0.38, "log10_of_the_rate_per_second": {"HSE06": 5.7, "DD-PBE0": 5.7, "HISS": 6.2, "HSE06, relaxed": 5.6}, "range_in_decades": 0.6, "H's_rate_over_D's": 1.0}, "400 °C": {"prefactor_THz": 0.41, "log10_of_the_rate_per_second": {"HSE06": 7.1, "DD-PBE0": 7.1, "HISS": 7.5, "HSE06, relaxed": 7.0}, "range_in_decades": 0.5, "H's_rate_over_D's": 1.0}}, "notes": ["At the saddle, in r²SCAN, the highest filled level lies over the conduction edge or within 0.3 eV of it, so in a larger cell the band may take its electrons."]}, {"hop": "H moves among the metals", "saddles_on_the_way": 1, "H_moves_Å": [3.05], "film's_change": {"furthest_move": "O by 1.10 Å", "move_over_0.5_Å": "1 O", "bonds_broken": "1 In–O", "bonds_made": "1 Zn–O"}, "saddle": {"its_unstable_mode_moves_most": "H", "hydrogen": [{"nearest_O_Å": 2.197, "its_metals": "In at 1.72 Å (4 O), Zn at 2.09 Å (4 O)", "Bader_charge_e": -0.35}], "atoms_within_3.5_Å_of_the_moving_H_xyz": "H 0.00 0.00 0.00; In -0.23 -1.03 -1.36; Zn -0.77 1.80 0.72; O 1.12 1.85 0.38; O -0.94 0.15 2.03; O -2.35 -0.72 -0.61; O 1.96 -1.36 -0.89; Zn -0.23 -1.63 2.02; Zn 1.19 0.71 2.33; In 2.78 0.69 -0.50; Zn -2.77 -0.30 1.27; O 0.13 -0.35 -3.25; O -2.28 2.35 -0.31; O 2.98 0.15 1.57; Zn 1.08 2.92 -1.32; O -0.77 -3.06 -1.25", "imaginary_wavenumber_cm⁻¹": 319}, "end": {"hydrogen_is": "H on metal", "hydrogen": [{"nearest_O_Å": 2.403, "its_metals": "In at 1.81 Å (4 O), Zn at 2.05 Å (4 O)", "Bader_charge_e": -0.42}]}, "end_over_the_start_eV": {"r²SCAN": 0.38, "HSE06": 0.38, "DD-PBE0": 0.38, "HISS": 0.48}, "barrier_eV": {"r²SCAN": 0.74, "HSE06": 0.7, "DD-PBE0": 0.7, "HISS": 0.75, "HSE06, relaxed": 0.72}, "barrier's_range_across_methods": {"eV": 0.05, "percent_of_their_mean": 7}, "zero-point_change_eV": -0.02, "rates": {"100 °C": {"prefactor_THz": 26.0, "log10_of_the_rate_per_second": {"HSE06": 3.9, "DD-PBE0": 4.0, "HISS": 3.3, "HSE06, relaxed": 3.7}, "range_in_decades": 0.6, "H's_rate_over_D's": 1.5}, "250 °C": {"prefactor_THz": 24.0, "log10_of_the_rate_per_second": {"HSE06": 6.6, "DD-PBE0": 6.6, "HISS": 6.2, "HSE06, relaxed": 6.5}, "range_in_decades": 0.5, "H's_rate_over_D's": 1.4}, "400 °C": {"prefactor_THz": 23.0, "log10_of_the_rate_per_second": {"HSE06": 8.1, "DD-PBE0": 8.1, "HISS": 7.8, "HSE06, relaxed": 8.0}, "range_in_decades": 0.4, "H's_rate_over_D's": 1.4}}, "notes": ["At the saddle, in r²SCAN, the highest filled level lies over the conduction edge or within 0.3 eV of it, so in a larger cell the band may take its electrons.", "At the end, relaxing in HSE06 led to another structure, with a move of 0.7 Å, so that has no value."]}]}], "note_on_the_runs": "A run of rough relaxations has up to four, with the time of all and the steps of the longest.", "run_times": ["rough r²SCAN relaxations of a search, in our DFT code, 11 runs (157 atoms): 236 to 742 s each on 4 vCPUs (AMD EPYC, Intel Xeon).", "rough r²SCAN bands, with their saddles and descents, in our DFT code, 30 runs (157 atoms): 265 to 2,767 s each on 8 vCPUs (AMD EPYC, Intel Xeon).", "rough r²SCAN bands, with their saddles and descents, in our DFT code, 17 runs (157 atoms): 166 to 2,281 s each on 4 vCPUs (AMD EPYC, Intel Xeon).", "r²SCAN saddle search and single point, in our DFT code, 6 runs (157 atoms): 166 to 598 s each on 8 vCPUs (AMD EPYC, Intel Xeon).", "single points in HSE06, DD-PBE0, HISS, with the search for lower states, in our DFT code, 7 runs (157 atoms): 549 to 1,859 s each on 16 vCPUs (AMD EPYC, Intel Xeon).", "HSE06 saddle search and single point, in our DFT code, 5 runs (157 atoms): 736 to 1,390 s each on 16 vCPUs (AMD EPYC, Intel Xeon).", "r²SCAN relaxation and single point, in our DFT code, 5 runs (157 atoms): 142 to 330 s each on 8 vCPUs (AMD EPYC, Intel Xeon).", "HSE06 relaxation and single point, in our DFT code, 2 runs (157 atoms): 314 to 504 s each on 16 vCPUs (AMD EPYC).", "the whole cell's rough r²SCAN force constants, by finite differences, in our DFT code, 7 runs (157 atoms): 8,807 to 27,707 s each on 4 vCPUs (AMD EPYC, Intel Xeon).", "HSE06 relaxation and single point, in our DFT code, 3 runs (157 atoms): 24 to 28 s each on one H100.", "single points in HSE06, DD-PBE0, HISS, with the search for lower states, in our DFT code, 3 runs (157 atoms): 38 to 53 s each on one H100.", "the whole cell's rough r²SCAN force constants, by finite differences, in our DFT code (157 atoms): 163 s on one H100.", "single points in r²SCAN, HSE06, DD-PBE0, HISS, with the search for lower states, in our DFT code, 2 runs (157 atoms): 42 to 45 s each on one H100."]}